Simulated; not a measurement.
{"formula": "In4Sb3As", "space_group": "P-43m", "property": "core-level binding energy in X-ray photoemission", "of": {"line": "In 3d5/2"}, "method": {"name": "HSE06 without the valence electrons' spin–orbit coupling, with a core electron taken out of one atom in a supercell of 32 atoms, and the valence electrons relaxed (ΔSCF)", "program": "The DFT code for the core holes in HSE06, with its own PAW data, and the DFT code for the rest", "known_error": "In our tests without moments, this calculation in HSE06 put 15 measured lines of elements past Ti too low by 0.4 to 2.8 eV, so only differences between one element's crystals should be set against measurements. None of those tests took the electron out of a crystal that is treated as having no gap, as is done here."}, "notes": ["The energies are the calculation's own, with no measured line to set their scale. In the supercell, the DFT code's search for a lower state of the electrons was off. Satellites, vibrations and surfaces are left out."], "caution": "The crystal's structure or ground state is in some doubt; see the notes after the results.", "structure": {"cell": {"a": 6.413}, "sites": [["In", "4e", 0.2413, 0.2413, 0.2413], ["Sb", "3c", 0, 0.5, 0.5], ["As", "1a", 0, 0, 0]], "relaxed_in": "r²SCAN+rVV10", "starting_structure": "an ordered model of a disordered alloy, made by putting other elements into a structure from the Materials Project or the Crystallography Open Database and relaxing it with the learned potential PET-OMat"}, "values": {"binding_energy_from_the_fermi_level_eV": 441.57, "counted_from": "the Fermi level"}, "ground_state": {"method": "r²SCAN+rVV10", "program": "dft", "energy_above_hull_meV_per_atom": 15, "magnetic_order": "none"}, "notes_on_the_results": {"notes": ["The same calculation in plain r²SCAN gives 444.00 eV. Part of that difference is the core's own, and alike in all of the element's crystals.", "In rigid bands the hole's electron would lie 0.96 eV above the Fermi level on average, so it was taken out of the supercell. The charged supercell's potential is aligned by the far atoms, with no other correction for its images. The crystal may not screen that charge fully, which would leave the energy a little too low. We haven't tested the supercell's size in HSE06. In HSE06 its levels on this calculation's k-points leave a gap of 0.2 eV. The Fermi level's place within it is set by the smearing, so an energy that is counted from it is uncertain by up to that much.", "With the hole, the DFT code held the valence electrons' net moment at zero.", "The DFT code warns that the energy may depend on the supercell's size.", "The remaining notes are on the crystal's structure and ground state.", "The ground state's bands, in r²SCAN+rVV10, touch or overlap only slightly, and that functional can close a real gap."]}, "run_times": {"this_property": ["HSE06 single point (8 atoms, 108 k-points): 32 s on 16 vCPUs (AMD EPYC).", "r²SCAN+rVV10 single point (8 atoms, 108 k-points): 8 s on 4 vCPUs (AMD EPYC).", "r²SCAN single point (8 atoms, 108 k-points): 9 s on 4 vCPUs (AMD EPYC).", "HSE06 ΔSCF core-level binding energy from a ground state and a spin-polarised core-hole run (32 atoms, 3×3×3 k-mesh): 8.1 min on 16 vCPUs (Intel Xeon).", "r²SCAN ΔSCF core-level binding energy from a ground state and a spin-polarised core-hole run (32 atoms, 3×3×3 k-mesh): 1.8 min on 16 vCPUs (Intel Xeon).", "Together these used 2.8 vCPU-hours."]}}